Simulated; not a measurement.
{"formula": "LaMgSb2", "space_group": "P4/nmm", "property": "orbital make-up of the electronic states", "method": {"name": "r²SCAN+rVV10, with Löwdin's projections of the states", "program": "our DFT code", "known_error": "In our tests on 61 crystals, our DFT code and VASP agreed within 0.05 eV on a centre and 1 point on a share nine times in ten, but another choice of orbitals often changes a share by 10 to 60% of itself, and typically moves a centre by 0.1 eV, or by 0.3 for an early metal's d and 0.7 for a metal's p."}, "notes": ["Our DFT code projects the states on free atoms' orbitals, made orthogonal by Löwdin's method, and our own script averages over energy, so counts and shares are approximate.", "A shell's centre is the mean energy of the middle 80% of its filled states, over all its element's atoms, and its marks are the means around their 10% and 90% points. Its count includes its share of the bonds, so a formally empty shell has one too.", "Energies are from the Fermi level, and states are counted down to −12 eV, or −17 for La 5d, Sb 5s and Sb 5p. A shell may have gaps between its marks, so its centre is a mean and needn't be a level. Weight in a distant band can pull a mark far out, and the centre too.", "Densities of states are of both spins, and are converged to about 5%, except beside narrow peaks and in dips. Those at the Fermi level are averaged over about 0.1 eV, so beside a steep edge they take in its tail.", "The rest of the states lies in shells that aren't named, such as most elements' outer s, or in no orbital, as between the atoms. Most metals' empty p shells aren't projected on, so their neighbours' counts and shares take in part of that weight.", "The d shell of La is wide enough to take in part of the neighbours' states, so its weight in the filled states and at the Fermi level can be too high.", "The f shell of La is empty in the free atom, so its count is mixed in from other states, and its weight in the filled states and at the Fermi level depends much on the projection.", "These states are calculated without spin–orbit coupling, which would split Sb 5p.", "The remaining notes are on the crystal's structure and ground state.", "r²SCAN+rVV10 can give a metal moments that are too large, or that the real one lacks, and can choose the wrong order."], "values": {"filled_shells": {"La 5d": {"electrons_per_atom": 2.3, "centre_eV": null, "lower_mark_eV": null, "upper_mark_eV": -0.4}, "La 4f": {"electrons_per_atom": 0.2, "centre_eV": -1.96, "lower_mark_eV": -5.1, "upper_mark_eV": -0.2}, "Sb 5s": {"electrons_per_atom": 1.6, "centre_eV": -9.77, "lower_mark_eV": -10.8, "upper_mark_eV": -6.2}, "Sb 5p": {"electrons_per_atom": 3.8, "centre_eV": -3.1, "lower_mark_eV": -5.2, "upper_mark_eV": -1.6}}, "states_at_the_fermi_level_per_eV_per_atom": 0.35, "mean_states_per_eV_per_atom_in_ranges_from_the_fermi_level": {"−1.5 to 0 eV": 0.2, "−0.3 to 0 eV": 0.35, "0 to 0.3 eV": 0.35, "0 to 1.5 eV": 0.81}, "shares_at_the_fermi_level_percent": {"La 5d": 46, "Sb 5p": 24, "La 4f": 6, "Sb 5s": 3, "the rest": 21}, "states_at_the_fermi_level_per_eV_per_atom_of_its_element": {"La 5d": 0.66, "La 4f": 0.09, "Sb 5s": 0.021, "Sb 5p": 0.17}}, "structure": {"origin_choice": 2, "cell": {"a": 4.457, "c": 11.234}, "sites": [["La", "2c", 0.25, 0.25, 0.2827], ["Mg", "2a", 0.75, 0.25, 0], ["Sb", "2b", 0.75, 0.25, 0.5], ["Sb", "2c", 0.25, 0.25, 0.8323]], "relaxed_in": "r²SCAN+rVV10", "starting_structure": "a calculated one from the Alexandria database"}, "ground_state": {"method": "r²SCAN+rVV10", "program": "our DFT code", "energy_above_hull_meV_per_atom": 62, "magnetic_order": "ferromagnetic", "kind_of_order_is_decided_in_this_method": false}, "notes_on_the_results": {"notes": ["Part of La 5d lies far down, among the s bands, which pull its lower mark down to −8.2 eV, and can pull its centre too, which comes out at −2.84 eV, so neither is given as a value.", "Within 1.5 eV of the Fermi level the density of states, per eV and atom and averaged over about 0.1 eV, is highest (1.93) at the upper end of that range. Within 1.5 eV of the Fermi level it is lowest (0.040) at −1.10 eV."]}, "run_times": {"this_property": ["Our DFT code, r²SCAN+rVV10 single point with density of states (8 atoms, 256 k-points, 1,350-point k-mesh for the density of states, spin-polarised): 36 s on 16 vCPUs (AMD EPYC)."]}}